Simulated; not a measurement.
{"formula": "CaY2Ru", "space_group": "P4/mmm", "property": "electric field gradients and quadrupole couplings", "method": {"name": "r²SCAN", "program": "dft", "known_error": "In our tests on 74 crystals, 83 quadrupole couplings of various elements lay typically 10% from the measured ones, and within 25% four times in five, though small ones can be far off."}, "notes": ["The gradients are for atoms at rest. Vzz is the tensor's principal value of largest size. A coupling is the size of eQVzz/h, for the isotope's tabulated quadrupole moment Q (Stone, IAEA, INDC(NDS)-0833, 2021)."], "caution": "Some of these results are doubtful; see the notes after them.", "values": {"sites": {"Ca": {"Vzz_1e21_V_per_m2": -1.95, "asymmetry": 0.0, "Vzz_axis": "along c", "isotope": "43Ca", "quadrupole_coupling_size_MHz": 1.92, "highest_NQR_line_MHz": 0.412}, "Y": {"Vzz_1e21_V_per_m2": -0.35, "asymmetry": 0.0}, "Ru": {"Vzz_1e21_V_per_m2": 4.32, "asymmetry": 0.0, "isotope": "101Ru", "quadrupole_coupling_size_MHz": 48.0, "highest_NQR_line_MHz": 14.4}}}, "structure": {"cell": {"a": 3.444, "c": 9.643}, "sites": [["Ca", "1a", 0, 0, 0], ["Y", "2h", 0.5, 0.5, 0.3309], ["Ru", "1b", 0, 0, 0.5]], "relaxed_in": "r²SCAN", "starting_structure": "a calculated one from the Alexandria database"}, "ground_state": {"method": "r²SCAN", "program": "dft", "energy_above_hull_meV_per_atom": 32, "magnetic_order": "none"}, "notes_on_the_results": {"notes": ["At Y and Ru, a coarser mesh of k-points may change the gradient by up to a quarter, or by 0.04 × 10²¹ V/m² where it is small."]}, "run_times": {"this_property": ["r²SCAN single point with electric field gradients (4 atoms, 8,464 k-points): 14 s on 16 vCPUs (AMD EPYC).", "r²SCAN single point with electric field gradients (4 atoms, 3,468 k-points): 26 s on 4 vCPUs (AMD EPYC).", "Together these used 5.5 vCPU-minutes."]}}